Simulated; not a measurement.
{"film": "amorphous In–Si oxide (In:Si = 14:1)", "defect": "one H in an oxygen vacancy", "series": "Single H atoms in oxygen vacancies in amorphous In–Si oxide (In:Si = 14:1), from site to site", "method": "Plane-wave PAW DFT in our DFT code, at the one k-point (¼, ¼, ¼) and at the film's own fixed lattice. r²SCAN found the structures, with the middle of a smooth cutoff at 330 eV in the searches and then at 540 eV. HSE06, DD-PBE0 and HISS are single points at those structures, at 510 eV. DD-PBE0 has 1/ε∞ = 0.252 of exact exchange, by the film's calculated ε∞, and HISS is a double range-separated hybrid. An even number of electrons was relaxed without spin, and then tested for a lower magnetic state in r²SCAN, but in the hybrids only at saddles with a narrow gap. \"HSE06, relaxed\" is no single point, but has each structure converged again in HSE06. At each charge DFT relaxed starting structures about the site, and for a full shell that stayed there a learned potential proposed more. The lowest form at the site was taken, which needn't be the lowest in the cell. Where hops were searched, it then settled, step by step, into any lower minimum that it reaches with its electrons kept, either over less than 0.2 eV or, if that minimum is no hop away, by a way no higher than its lowest hop. Values are for the settled form unless they say otherwise. Only forms with the H on metal were searched, and a hydroxyl beside trapped electrons may lie lower, as one did by 1.1 eV in r²SCAN in a cell of amorphous SnO₂. Further electrons count as the defect's if a metal within 4.2 Å of the H has a good share of them, so their trap may be a new bond beside it. Some starts at −1 moved metals, an O or the H by 1 to 3 Å to make room for one, and how fast such a form arises is unknown. The learned potential followed up only the first round of those starts, and only where that gave a new or lower form. A formation energy has the Fermi level at the conduction edge, counts O from ½O₂ and H from ½H₂ at rest, and has Kumagai and Oba's correction for a charge's images. A level (q/q′) is the Fermi level at which those charges tie. Levels are counted from the same method's conduction edge in the perfect cell, with its atoms at rest, so a negative one is in the gap and a positive one in the band. That edge is at Γ, from a 2×2×2 mesh. Electrons that spread over more than a quarter of the atoms are the band's, and give no value. Atoms' shares and charges, lengths and harmonic wavenumbers are r²SCAN's. A free energy adds the ideal gas and three modes for each atom that comes or goes, and no other change in the film's vibrations or edges. To see whether the glass itself had relaxed, each full shell's form was undone, with any missing O put back in the best of up to 25 holes. A form one hop away wasn't, and may include such a gain. It's the end of one of the lowest few hops, and others may end lower. A metal counts as bonded to O and to H within 2.65 and 2.45 Å for In and 2.15 and 1.95 Å for Si. A bond to O is broken or made if it passes that by 0.15 Å on both sides. Coordinates are in Å from the O, the vacant site, the H or the middle of two H.", "film's_making": "The film is modelled by 6 cubic and periodic cells of 152 atoms, with no surface and no hydrogen of their own. They're fully oxidised (In at +3, Si at +4), so no cation dopes them, and they have no carriers. A learned potential cooled each from a melt, at 30 K/ps from 1,900 to 700 K, at no pressure. Its cations began mixed at random, and cells so small can't show whether they would separate. 1 more of this film's cells was dropped for beginning to crystallise. r²SCAN relaxed the cells to zero pressure, though a cube keeps a shear stress, mostly of 1 to 2 GPa, and aged them: it put a vacancy (neutral, and +2) or a proton at each O, or a hydride beside each metal atom, relaxed, undid that and relaxed again, and kept forms that were over 0.04 eV lower with no O–O or metal–metal bond. A wider search can still find lower ones. A sputtered or ALD film isn't made so, and its structure may differ.", "known_errors": "A random sample of defects was repeated, across some tens of amorphous oxides of In or Sn with various other cations. At the same structures, 34 r²SCAN levels differed in VASP by 0.03 eV, and 70 formation energies by 0.05 (root mean squares; 2 and 4% of the gap). From each method's conduction edge, 136 levels lay on average 0.53 eV higher in r²SCAN than in the RPA with G₀W₀'s edge, and 0.38 higher in HSE06 (20 and 14% of G₀W₀'s gap). DD-PBE0's and HISS's differed from the RPA's by 2 and 4% of it (root mean squares), though their gaps are 19 and 23% wider. None of those was a one-electron level, or that of a hydroxyl's own search. The following tests are of the same methods in amorphous In–Ga–Zn oxides, and not in this film. At 34 sites r²SCAN's search was repeated with twice the effort and another seed. Of their 60 forms, 49 kept their energy within 0.05 eV. Seven came out lower, by up to 0.4 eV (about 30% of r²SCAN's gap), and four higher, by up to 0.75. Forms in five compositions were relaxed again in cells eight times as large, in r²SCAN at the lower cutoff and with no new search. Some bare vacancies then gave their electrons to the band, and fell by 0.4 to 1.5 eV (30% of r²SCAN's gap or more), so the small cell can hold forms that a film wouldn't. They were all three neutral ones whose filled level lay within 0.3 eV of the conduction edge, three of 13 from there to 0.7, and seven of nine at +1 within 0.6, but none of 13 deeper forms. With electrons kept at the defect, 39 levels moved by 0.05 eV (root mean square; 4% of that gap), and 81 formation energies by 0.06, but 20 others, in which more than five atoms move over 0.5 Å, by 0.18 (15%). Those tests were made before starts that rearrange the film were added at −1. With about twice the starts, that form's energy then stayed within 0.05 eV at 11 of 16 sites, fell at two, by up to 0.7 eV (about half of r²SCAN's gap), and rose at three, by up to 0.5. In cells eight times as large, 20 forms with two electrons trapped beside one H were relaxed again too. Five of the nine whose filled level lay over r²SCAN's conduction edge or within 0.3 eV of it gave them to the band, but none of 11 deeper ones. With their electrons kept, their levels moved by 0.05 eV (root mean square; 3% of r²SCAN's gap).", "lab_check": "Nothing that this method gives for defects in this film has been checked against measurements. Against six measured amorphous oxides with Sn or Mg, HSE06's gaps were on average 31% too narrow, and HISS's and DD-PBE0's 12 and 15% off (root mean squares). What follows is of the same method in oxides of In, Ga and Zn alone. We found no measured thermodynamic level or formation energy of this defect in an amorphous film, so those and their trends with composition are unchecked. In crystalline ZnO, r²SCAN makes H on an O site a shallow donor, as is observed. Five of hydrogen's harmonic wavenumbers in crystalline ZnO and In₂O₃ were 5.3% from measured ones in r²SCAN (root mean square, with the stretches' anharmonicity taken out), which just misses our bar of 5%. This defect's two were 8% low and 5% high. HSE06's gap of amorphous InGaZnO₄ is 21% under measured ones, and DD-PBE0's and HISS's are 8 to 9% over.", "cell": {"atoms": "In56 Si4 O92", "side_Å": 12.58, "film's_density_g/cm³": 6.66}, "site": "cell 4, site 142 (In4), an O that was chosen at random, apart from its cell's others", "that_O_in_the_perfect_film": {"its_metals_(and_how_many_O_each_has)": "In at 2.19 Å (6 O), In at 2.20 Å (6 O), In at 2.27 Å (6 O), In at 2.37 Å (6 O)", "Bader_charge_e": -1.28, "electron's_potential_energy_over_the_mean_at_O_eV": 0.26, "atoms_within_3.5_Å_xyz": "O 0.00 0.00 0.00; In 0.55 2.12 0.13; In -1.97 -0.77 -0.62; In 0.15 -1.81 1.36; In 2.07 -0.44 -1.08; O 1.08 -0.24 2.48; O 1.52 -2.35 -0.39; O -1.03 -0.98 -2.55; O -0.34 2.23 -1.86; O 2.61 1.51 -0.28; O -1.17 -2.85 0.01; O -2.96 -0.31 1.30; O -1.50 2.99 0.40; O 1.61 0.60 -2.90; Si 0.61 1.20 3.09; O -1.02 1.21 3.03; In -0.38 0.77 -3.37; O 1.13 2.47 2.20"}, "cell's_gap_eV": {"r²SCAN": 1.28, "HSE06": 2.23, "DD-PBE0": 2.94, "HISS": 3.17, "HSE06, relaxed": 2.29}, "calculated_static_permittivity_in_the_correction": 15.2, "charges": [{"charge": "+1", "starting_structures": "25", "hydrogen_is": "H on metal", "hydrogen": [{"nearest_O_Å": 2.676, "its_metals": "In at 2.05 Å (5 O), In at 2.12 Å (5 O)", "Bader_charge_e": -0.49}], "from_the_chosen_site_Å": 0.5, "film's_change": {"furthest_move": "O by 0.41 Å", "bonds_broken": "1 In–O", "bonds_made": "2 In–O"}, "atoms_within_3.5_Å_xyz": "H 0.00 0.00 0.00; In -1.65 -1.03 -0.63; In 0.94 1.90 0.01; O 1.40 -0.59 2.20; O 0.06 1.94 -1.96; In 0.47 -2.34 1.42; O -0.65 -1.21 -2.50; O -1.12 2.73 0.29; O -2.65 -0.58 1.23; In 2.68 -0.75 -1.24; O -0.67 0.85 2.87; O 1.84 -2.51 -0.42; O -0.80 -3.08 -0.08; Si 0.95 0.82 2.93; O 2.93 1.23 -0.45; O -3.04 0.66 -1.15; O 1.49 2.12 2.09; In -2.25 1.90 1.83; In -0.01 0.48 -3.46", "H's_wavenumbers_cm⁻¹": [916, 777, 652], "formation_energy_eV": {"r²SCAN": 2.71, "HSE06": 2.61, "DD-PBE0": 2.93, "HISS": 3.23, "HSE06, relaxed": 2.64}, "of_which_the_images'_correction_in_r²SCAN_eV": 0.09, "to_add_for_a_free_energy_eV": {"for its O, against 0.2 bar of O₂": {"100 °C": -0.37}, "for its H, against 0.05 bar of H₂": {"100 °C": 0.26, "250 °C": 0.38}, "note": "Those two gases can't be in equilibrium together. In H₂, water sets a far lower potential for O, which wasn't calculated."}}, {"charge": "0", "starting_structures": "6, of which 5 gave electrons to the conduction band", "hydrogen_is": "H on metal", "hydrogen": [{"nearest_O_Å": 2.594, "its_metals": "In at 1.86 Å (5 O), In at 2.13 Å (5 O)", "Bader_charge_e": -0.46}], "trapped_electrons": {"of_the_highest_filled_level": "In with 4 O has 25% (and gains 0.48 e)"}, "from_the_chosen_site_Å": 0.64, "film's_change": {"furthest_move": "O by 2.32 Å", "move_over_0.5_Å": "2 O", "bonds_broken": "4 In–O", "bonds_made": "3 In–O"}, "trapped_electrons'_Kohn–Sham_level_eV": {"r²SCAN": 0.09, "HSE06": -0.29, "DD-PBE0": -0.93, "HISS": -0.74, "HSE06, relaxed": -0.37}, "formation_energy_eV": {"r²SCAN": 6.88, "HSE06": 6.78, "DD-PBE0": 6.81, "HISS": 7.39, "HSE06, relaxed": 6.74}}, {"charge": "−1", "starting_structures": "87, of which 71 gave electrons to the conduction band, 1 went to another place or bonding and 3 trapped their charge elsewhere in the film", "hydrogen_is": "H on metal", "hydrogen": [{"nearest_O_Å": 2.586, "its_metals": "In at 1.81 Å (5 O), In at 1.96 Å (5 O)", "Bader_charge_e": -0.44}], "trapped_electrons": {"of_the_highest_filled_level": "In with 3 O has 31% (and gains 0.95 e), In with 5 O has 7% (and gains 0.17 e)", "closest_of_those_metals": "In–In at 2.90 Å, against 3.08 in the perfect film"}, "from_the_chosen_site_Å": 0.85, "film's_change": {"furthest_move": "O by 1.07 Å", "move_over_0.5_Å": "2 O and 1 In", "bonds_broken": "4 In–O", "bonds_made": "5 In–O"}, "atoms_within_3.5_Å_xyz": "H 0.00 0.00 0.00; In 0.07 1.79 0.25; In 1.57 -0.71 -0.95; O 0.15 -0.58 2.52; O 2.26 1.32 -0.06; O 0.70 -2.56 -0.24; O -1.04 1.80 -1.72; In -0.81 -2.21 1.47; O 0.95 0.30 -2.72; In -2.87 -0.89 -0.09; O 0.30 2.12 2.37; Si -0.26 0.84 3.22; In -1.06 0.24 -3.19; O -2.22 2.49 0.57; O 3.06 -1.46 0.55", "H's_wavenumbers_cm⁻¹": [1491, 1020, 667], "trapped_electrons'_Kohn–Sham_level_eV": {"r²SCAN": -0.02, "HSE06": -0.5, "DD-PBE0": -1.17, "HISS": -1.01, "HSE06, relaxed": -0.62}, "formation_energy_eV": {"r²SCAN": 5.0, "HSE06": 4.67, "DD-PBE0": 4.38, "HISS": 4.76, "HSE06, relaxed": 4.59}, "of_which_the_images'_correction_in_r²SCAN_eV": 0.03, "to_add_for_a_free_energy_eV": {"for its O, against 0.2 bar of O₂": {"100 °C": -0.37}, "for its H, against 0.05 bar of H₂": {"100 °C": 0.31}, "note": "Those two gases can't be in equilibrium together. In H₂, water sets a far lower potential for O, which wasn't calculated."}}], "level_(+1/−1)_from_the_conduction_edge_eV": {"r²SCAN": 1.14, "HSE06": 1.03, "DD-PBE0": 0.72, "HISS": 0.76, "HSE06, relaxed": 0.97}, "stable_charge_at_the_conduction_edge,_before_any_hop": {"r²SCAN": "+1", "HSE06": "+1", "DD-PBE0": "+1", "HISS": "+1", "HSE06, relaxed": "+1"}, "those_methods_agree_on_it": true, "formation_energy_of_this_site's_vacancy_with_no_H,_before_any_settling_elsewhere,_by_charge_eV": {"+2": {"r²SCAN": 2.56, "HSE06": 2.54, "DD-PBE0": 3.19, "HISS": 3.59, "HSE06, relaxed": 2.59}}, "energy_of_filling_it_from_H₂,_for_each_H,_with_electrons_at_the_conduction_edge_eV": {"from charge +2 to +1": {"r²SCAN": 0.15, "HSE06": 0.06, "DD-PBE0": -0.26, "HISS": -0.36, "HSE06, relaxed": 0.05}}, "notes": ["At charge 0, in r²SCAN, HSE06 and relaxed HSE06, the highest filled level lies over the conduction edge or within 0.6 eV of it, so in a larger cell the band may take its electrons.", "At charge 0, the form given is a separate and much higher structure, and not the lowest charge's form with one electron fewer, so no level is taken from it.", "At charge −1, in r²SCAN, the highest filled level lies over the conduction edge or within 0.3 eV of it, so in a larger cell the band may take its electrons."], "note_on_the_runs": "A run of rough relaxations has up to four, with the time of all and the steps of the longest.", "run_times": ["rough r²SCAN relaxations of a search, in our DFT code, 47 runs (152 atoms): 68 to 1,572 s each on 4 vCPUs (AMD EPYC, AMD EPYC 9755, Intel Xeon).", "relaxations with a learned potential, and not DFT (152 atoms): 6 s on one shared H100.", "r²SCAN relaxation and single point, in our DFT code, 4 runs (152 atoms): 194 to 495 s each on 8 vCPUs (AMD EPYC, AMD EPYC 9755, Intel Xeon).", "single points in HSE06, DD-PBE0, HISS, with the search for lower states, in our DFT code, 4 runs (152 atoms): 36 to 87 s each on one H100.", "HSE06 relaxation and single point, in our DFT code, 4 runs (152 atoms): 24 to 61 s each on one H100.", "r²SCAN force constants by finite differences, in our DFT code, 3 runs (152 atoms): 219 to 574 s each on 8 vCPUs (AMD EPYC 9755, Intel Xeon).", "the molecule O₂ in each method, in our DFT code (2 atoms): 72 s on one H200.", "the molecule H₂ in each method, in our DFT code (2 atoms): 55 s on one H200.", "single points in r²SCAN, HSE06, DD-PBE0, HISS, with the search for lower states, in our DFT code (152 atoms): 101 s on one H100.", "single points in HSE06, with the search for lower states, in our DFT code (152 atoms): 33 s on one H100."]}